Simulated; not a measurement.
{"formula": "LaAuS2", "space_group": "Pc", "property": "refractive index and optical absorption", "method": {"name": "r²SCAN+rVV10 by independent particles, moved to HSE06's gap, without excitons, local fields, phonons or spin–orbit coupling", "program": "dft", "known_error": "In our tests on 54 crystals with direct gaps over 1.2 eV, it missed the refractive index measured below the gap by 3% on average, while Abbe numbers were about a quarter too high, and absorption near the edge was often only half the measured."}, "notes": ["If p, d or f levels of Au form a band edge, spin–orbit coupling mixes them, which can brighten a weak or forbidden transition, though not one that parity forbids, and can shrink the spread between polarisations. r²SCAN+rVV10 misplaces the f levels of La, so the transitions from or to them are unreliable.", "The onsets share the error of HSE06's gap. In our tests on 150 semiconductors to which it gave 1 to 4 eV, HSE06 missed the measured gap by 0.3 eV on average, and was up to about 1 eV too narrow in ionic ones.", "The remaining notes are on the crystal's structure and ground state.", "The gap in r²SCAN+rVV10 is typically 20 to 30% too narrow, by our tests.", "With spin–orbit coupling a gap in r²SCAN+rVV10 is usually too narrow, so it needn't be nearer the real one than the gap without."], "caution": "Some of these results are doubtful; see the notes after them.", "values": {"refractive_index_at_long_wavelengths": 2.43, "electronic_permittivity": 5.89, "refractive_index_at_589_nm": 2.58, "refractive_index_at_589_nm_by_polarisation": {"nearly perpendicular to the bc plane": 2.49, "along b": 2.52, "at 9° from c": 2.74}, "birefringence_at_long_wavelengths": 0.213, "birefringence_at_589_nm": 0.251, "abbe_number": 11, "onset_of_direct_absorption_at_1_per_μm_eV": 2.89, "onset_above_band_gap_eV": 0.32, "onset_of_direct_absorption_at_10_per_μm_eV": 3.69, "direct_absorption_at_589_nm_per_μm": 0, "efficiency_of_an_ideal_solar_cell_0.5_μm_thick_by_direct_absorption_percent": 5.1}, "structure": {"cell": {"a": 4.464, "b": 9.034, "c": 7.159, "beta": 129.67}, "sites": [["La", "2a", 0, 0.1423, 0], ["Au", "2a", 0.4356, 0.5, 0.1821], ["S", "2a", 0.4194, 0.3422, 0.9258], ["S", "2a", 0.4989, 0.0644, 0.4993]], "relaxed_in": "r²SCAN+rVV10", "starting_structure": "a calculated one from the Alexandria database"}, "ground_state": {"method": "r²SCAN+rVV10", "program": "dft", "energy_above_hull_meV_per_atom": 118, "magnetic_order": "none"}, "notes_on_the_results": {"notes": ["Every transition is moved up by 0.64 eV, which makes the least direct gap 2.80 eV, as in HSE06. The band gap in HSE06 is 2.57 eV, and without phonons nothing is absorbed between the two.", "The transition across r²SCAN+rVV10's least direct gap, at Γ, is weak: its Kane energy 2|p|²/m is 0.64 eV, as a mean over polarisations. The first transition at that point whose mean Kane energy is 1 eV or more lies 1.20 eV higher.", "Some polarisation reaches 1 per μm at 2.82 eV, and at 3.54 eV all of them do, a spread of 0.72 eV. The first polarisation lies at 7° from a and the last along b, 90° apart.", "Up to 10 eV, the mean ε₂, smoothed by 0.1 eV, has a peak of 9.0 at 4.5 eV.", "Sunlight (AM1.5G) offers 5.4 mA/cm² above the band gap of 2.57 eV, of which a film 500 nm thick on a mirror, with no reflection at its front, absorbs 2.5 by direct transitions. With only the radiative loss of a perfect absorber with that gap, a film's efficiency would be 5.1%.", "Spin–orbit coupling, which is left out, narrows the least direct gap by 0.16 eV, and may move the onsets by as much. The Abbe number would be lower, with the edge so near to blue light.", "The remaining notes are on the crystal's structure and ground state.", "Another structure of this formula, one from Alexandria in space group Pnnm, lies 60 meV per atom below the crystal."]}, "run_times": {"this_property": ["HSE06 single point with band energies (8 atoms, 40 k-points, bands at 6 k-points): 36 s on 16 vCPUs (Intel Xeon).", "r²SCAN+rVV10 single point with independent-particle optics (8 atoms, 90 k-points, 107 bands, k·p interpolation between the k-points): 2.0 min on 4 vCPUs (Intel Xeon).", "r²SCAN+rVV10 single point with independent-particle optics (8 atoms, 90 k-points, 1 k-point for the optics, 40 empty bands): 74 s on 4 vCPUs (Intel Xeon).", "Together these used 22 vCPU-minutes."]}}